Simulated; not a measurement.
{"formula": "GaAlF6", "space_group": "R-3", "property": "point defect", "of": {"defect": "Al vacancy"}, "method": {"name": "r²SCAN supercell at one k-point, searched from several starting structures in PBEsol, corrected for its size, and set against HSE06's band edges", "program": "VASP 6.6.1, with our DFT code for the band edges and the permittivity, and pydefect 0.10.1 for the correction"}, "notes": ["Charges from +3 to −3 were calculated, in a supercell of 64 atoms whose images lie 9.8 Å apart. There, at one mean-value k-point, away from Γ, VASP relaxed 44 defect structures with PBEsol, and then, with r²SCAN, the best at each charge that the defect held. A relaxation stops, often at its first step in the second functional, once it is predicted to gain under 4 meV more in the first or 8 meV in the second, and that gain is counted. One that runs out of steps may have up to 50 meV left. The size correction (after Kumagai and Oba) uses a static permittivity of 5.2 to 5.7 by axis.", "Each charge's spin was chosen at a k-point that splits degenerate levels, and in PBEsol unless another came close there, so a higher one may be the true one. Only the nearest neighbours are listed, so longer bonds may be left out.", "The remaining notes are on the crystal's structure and ground state.", "The gap of a halide in r²SCAN is typically 25 to 35% too narrow, by our tests."], "caution": "Some of these results are doubtful; see the notes after them.", "values": {"stable_charges": null, "transition_levels": null, "formation_energy_with_fermi_level_at_valence_band_top_eV": null, "formation_energy_with_fermi_level_in_mid_gap_eV": null}, "structure": {"cell": {"a": 4.903, "c": 12.792}, "sites": [["Ga", "3a", 0, 0, 0], ["Al", "3b", 0, 0, 0.5], ["F", "18f", 0.0082, 0.3986, 0.2481]], "relaxed_in": "r²SCAN", "starting_structure": "a calculated one from the Alexandria database"}, "ground_state": {"method": "r²SCAN", "program": "our DFT code", "energy_above_hull_meV_per_atom": 4, "magnetic_order": "none"}, "notes_on_the_results": {"notes": ["The band edges are HSE06's, by our DFT code, 8.9 eV apart. Aligned by the mean electrostatic potential, HSE06's valence-band top lies 1.15 eV below r²SCAN's, and its conduction-band bottom 0.36 eV above r²SCAN's, whose gap is 7.41 eV with the supercell's settings. Unless it is said below, a deep level stays put while those edges move, so its depth changes by that edge's shift.", "The defect's levels aren't settled, since at a charge of +2 a run didn't finish or didn't settle.", "The study goes on without counting those runs of the defect, so none of the numbers below is settled. As the Fermi level rises through the gap, the defect's charge goes from +3 to +1, then 0, then −2, then −3. (+3/+1) isn't settled: at a charge of +2, a state that holds its electron may be missing. Whatever that state's energy, the charges +3 and +1 cross 0.86 eV above the valence-band top and 8.06 eV below the conduction-band bottom. The charge of +1 may not be stable at all, since the state at a charge of +2 may lie lower. (+1/0) lies 1.90 eV above the valence-band top and 7.02 eV below the conduction-band bottom. (0/−2) isn't settled: it comes out 2.75 eV above the valence-band top and 6.17 eV below the conduction-band bottom, but would move towards the trapped hole's level by as much as that one is too deep, divided by its change of charge. The crossing (0/−3) doesn't depend on that, and lies 3.79 eV above the valence-band top. (−2/−3) lies 5.86 eV above the valence-band top and 3.07 eV below the conduction-band bottom: its hole traps itself on a pair of F that were 2.90 Å apart. That comes from the closed shell's own orbital, counted from the band edge, which avoids the self-interaction that spreads such a carrier. This level moves with that edge, so HSE06's shift is no part of its depth.", "At a charge of −3, its 6 nearest F (at first 1.81 Å away) move about 0.2 Å outwards. At a charge of 0, with three unpaired electrons and 94% of the atoms' spin on six F, its 6 nearest F (at first 1.81 Å away) move by up to 0.2 Å outwards and 0.2 Å inwards. At a charge of +1, with four unpaired electrons and 95% of the atoms' spin on six F, one F atom nearby moves 1.3 Å, and then has 2 F at 1.88 to 1.91 Å, while one other F atom moves 0.7 Å. At a charge of +3, one F atom nearby moves 1.3 Å, and then has 1 F at 1.41 Å, while 2 other F atoms move 1.0 to 1.1 Å, and 6 atoms have between them formed 3 F–F bonds of 1.42 Å. At a charge of −2 the defect has the trapped hole. It is shared by two F, which close from 2.90 to 2.07 Å and hold 63% and 30% of its orbital.", "Formation energy, not settled: 3.57 eV with the Fermi level in mid-gap (3.36 eV at the valence-band top and −8.42 eV at the conduction-band bottom), under the conditions of growth that favour the defect most, with a chemical potential, counted from the element at 0 K, of −12.21 eV for Al, in equilibrium with F₂ gas at 1000 K and 1 bar and solid AlF₃ from the Materials Project. Under the conditions that favour it least, it costs 8.34 eV more. Where the energy is below zero, the defect would form until it had moved the Fermi level. These energies put the crystal 4 meV per atom above its competing phases of other formulas, which is within the functional's error, so it is taken as level with them, which narrows the chemical potentials' range or fixes them.", "At a charge of −2 the defect can capture an electron from the conduction-band bottom, which frees 3.07 eV. Its luminescence isn't settled, since its levels aren't, so these numbers are only for information. The atoms then move, by 4.2 amu^½ Å in mass-weighted distance, and give 2.10 eV to phonons, so the emission peaks at 0.97 eV. Of that relaxation, 0.55 eV is the correction for the cell's size, mostly for the ions' polarisation beyond it. The motion and its forces are only those within the cell. By the forces that set off that motion, the phonons' mean energy is 60 meV, and so the Huang–Rhys factor is 35. That makes the band 0.84 eV wide at half its height in the cold, and 0.92 eV at 300 K. The two states' parabolas cross 0.11 eV up, which is the classical barrier to capture without light. Any error in HSE06's gap passes into these energies.", "At a charge of +2 and +1 at least one starting structure didn't settle, or rearranged the whole cell, and is left out. At a charge of −1 or above, the vacancy's holes can bond the anions around it in many ways. So further starting structures brought those anions together, or moved one towards the empty site. The most promising new structures, if any, were also relaxed in r²SCAN, and count where it finds them clearly lower. A still lower one isn't ruled out. The spin isn't settled, since with one unpaired electron the charge of 0 lies only about 0.05 eV higher than with three.", "These further numbers aren't settled. A state at a charge of +2 isn't counted, since this method can't put a further, loosely held hole on the same footing as the trapped first one. If it is counted, then by r²SCAN's own states, at +3, +2, +1, 0, −1, −2 and −3, without the trapped one, the metastable (+3/+2) lies 1.96 eV above the valence-band top."], "on_the_method": {"known_error": "This sort of defect wasn't checked systematically, but donors' levels deeper than 0.1 eV were 0.4 eV from measured ones on average, and anion vacancies' 0.6 eV; formation energies were 0.5 eV off for Schottky and Frenkel pairs, nearly all in halides, and a like calculation of neutral oxygen vacancies was 0.8 eV off."}}, "run_times": {"this_property": ["Our DFT code, r²SCAN single point (8 atoms, 100 k-points): 5 s on 4 vCPUs (AMD EPYC).", "Our DFT code, HSE06 single point with band energies (8 atoms, 4×4×4 k-mesh, bands at 1 k-point): 15 s on 16 vCPUs (AMD EPYC).", "Our DFT code, r²SCAN single point with band energies (8 atoms, 6×6×6 k-mesh, bands at 4 k-points): 6 s on 4 vCPUs (AMD EPYC).", "Our DFT code, r²SCAN DFPT Γ-point phonons, permittivity and Born charges with their ground state (8 atoms, 100 k-points, further k-points of its own for the field's response): 11 s on 16 vCPUs (AMD EPYC).", "pydefect, finite-size charge corrections, 50 runs: 2 to 3 s each on 4 vCPUs, summing to 1.9 min.", "Its runs, timed or not, include those on the perfect crystal, and any on an element, but not those behind its hull of competing phases."]}}